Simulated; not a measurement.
{"fragment": "SiH4", "formula": "SiH4", "covered_by": "Co*, 6 in the cell, or 5.4 a nm²", "face": "CoSi₂(111)", "about": "Part of a network of reactions for the thermal atomic layer deposition of CoSi2 on itself. The slab was cut from the crystal at rev-vdW-DF2's lattice (a = 5.349 Å), and is 10.7 Å thick, with its lowest 50% of atoms held and Si outermost. In rev-vdW-DF2 it had the lowest surface energy of 18 endings of 9 low-index faces that aren't polar, each in its smallest cell, at chemical potentials midway between those of the film's equilibria with its two neighbouring solids. In rev-vdW-DF2's tests of this slab with Cl, CO and an adatom, a finer k-mesh than the energies' moved an energy of adsorption by up to 0.02 eV (1.6%), a wider cell (where the site was the same) by 0.01 eV (1.2%), and more held layers by 0.09 eV (7.5%), where the percentages are of those energies' mean size.", "method": "Plane-wave PAW DFT in our DFT code. rev-vdW-DF2 made the structures and vibrations, from starts that learned potentials proposed, and r²SCAN+rVV10, optB88-vdW and RPBE are single points on those structures. optB88-vdW is close kin to rev-vdW-DF2, so their agreement shows little. RPBE has no dispersion, so it binds large fragments too weakly, to the slab and to each other. A star marks what is adsorbed. Energies are electronic, with no zero-point energy unless they say so. PET-MAD ran with D3 dispersion. The slab is Co36Si72, with its lowest 54 atoms held, in a cell of 1.12 nm² by 27.5 Å, with a dipole correction. Its k-mesh is 2×2 shifted for structures and 3×3 shifted for energies, which are extrapolated from a Gaussian smearing of 0.2 eV. Each energy had a search for lower electronic states. rev-vdW-DF2's also tested for a magnet, and the other methods have spin only where it found one. But r²SCAN+rVV10, which favours magnets, was tried with spin on this layer in any case. In a bond or a structure the slab's atoms are marked (s) and the layer's (l), and z is from the slab's highest atom under the layer alone. Atoms count as bonded within 1.22 times the sum of their covalent radii plus 0.1 Å, and hollows of different stacking aren't told apart. Wavenumbers are with the slab held still, so by the reduced mass the stretch of a bond to one of its atoms is too low, by up to about half where that atom is much the lighter. The layer is held still too, so the stretch of a heavy atom's bond to one of its light atoms can be several times too low. The layer serves as the surface. Its atoms stay near their places in the lowest arrangement found in which all touch the slab, and none of the slab's moves by over about 1.8 Å. Each energy is taken against that layer alone. Whatever the equation names is added to the whole layer. Whether such a layer would form, or last at a process's temperature, isn't tested here.", "the_layer_alone_in_rev-vdW-DF2": {"copies_by_their_bonds": {"Co to 3 Co and 4 Si": 6}}, "known_errors": ["Against 9 binding energies of H, O and small molecules on Ru, Rh and Ir, derived from measurements, the mean absolute error was 0.33 eV (29% of the mean size) in rev-vdW-DF2, 0.49 (43%) in r²SCAN+rVV10, 0.33 (29%) in optB88-vdW and 0.29 (25%) in RPBE. In rev-vdW-DF2, all of them were too strong. RPBE's error is mostly that of NH₃ and two alkanes, which it binds too weakly or not at all. In rev-vdW-DF2, 7 differences between them of over 0.2 eV (0.61 on average) were 25% off, and 100% had the right sign. So rev-vdW-DF2 missed our pass mark (0.2 eV and 25%, with differences under 50% off and 85% right in sign). Trends between faces are barely tested. No measured case had a halogen, a precursor or a large ligand, or was on Mo or a compound.", "That check is of clean faces. Among spectators only two values were checked, water's binding among O on Ru and CO's barrier to burning among O on Rh (with 0.44 of a layer, against the measured 0.5), and the mean absolute error was 0.18 eV (20% of the mean size) in rev-vdW-DF2, 0.33 (37%) in r²SCAN+rVV10, 0.18 (21%) in optB88-vdW and 0.27 (30%) in RPBE. These are too few for a pass.", "A lower arrangement may exist. A fragment that is no step's reactant has seldom had such a start.", "Of 161 random states and tops on covered faces, a search twice as long from another seed found one lower by over 0.1 eV for 29 (18%), by 1.12 eV at most, and only a higher one for 25. It found one for 1 of the 2 that had none.", "In 14 random cases with no spin in the narrower cells, VASP's r²SCAN+rVV10 gave the saddles' heights over their two ends within 0.008 eV of this program's on average (1.0% of their mean size), and 0.04 eV at worst."], "search": "The learned potential PET-MAD relaxed 32 starts, and then 16 changes to the lowest. The starts brought the free molecule down onto the layer, and as that could bond its centre to the surface, 24 more were docked. Another learned potential relaxed the lowest again, with more starts. DFT relaxed 4 of the proposed structures.", "reaction": "SiH4(g) → SiH4*", "its_energy_eV": {"covered": {"rev-vdW-DF2": -1.71, "r²SCAN+rVV10": -1.58, "optB88-vdW": -1.67, "RPBE": -1.14, "range": "0.57 eV, 37% of their mean size (0.13 eV without RPBE)", "signs": "agree"}, "clean": {"rev-vdW-DF2": -0.21, "r²SCAN+rVV10": -0.21, "optB88-vdW": -0.26, "RPBE": 0.09}}, "rise_from_the_clean_face_eV": {"rev-vdW-DF2": -1.5, "r²SCAN+rVV10": -1.38, "optB88-vdW": -1.41, "RPBE": -1.23, "range": "0.27 eV, 20% of their mean size (0.12 eV without RPBE)", "signs": "agree"}, "in_rev-vdW-DF2": {"bonded": "Si to 2 Co and 1 Si; H to 1 Co (×2)", "bonded_on_the_clean_face": "no bond to the slab", "bonds_to_the_slab_Å": {"Si1–Co(l)": [2.34, 2.35], "Si1–Si(s)": [2.89], "H3–Co(l)": [1.54], "H5–Co(l)": [1.54]}, "own_bonds_Å": {"Si1–H2": 1.5, "Si1–H3": 1.85, "Si1–H4": 1.5, "Si1–H5": 1.83}, "bader_charge_e": -0.08, "bader_charges_e": {"Si1": 1.9, "H2": -0.65, "H3": -0.33, "H4": -0.65, "H5": -0.35}, "work_function_eV": {"the_layer_alone": 4.79, "with_it": 4.93}, "wavenumbers_cm-1": "68 141 251 265 385 487 517 714 761 791 910 1766 1781 2108 2122", "structure_Å": "Si1 0.00 0.00 2.17; H2 1.06 -0.61 3.02; H3 0.98 1.56 1.97; H4 -1.02 0.59 3.10; H5 -0.86 -1.61 1.98; Si(s) 1.06 -0.62 -0.45; Co(l) -0.84 -1.37 0.46; Co(l) 0.76 1.40 0.46"}, "notes": ["SiH4* is bound differently on the clean face (no bond to the slab), so the two faces' values are of unlike states."], "doubts": ["Some of these results are doubtful; see the notes after them."], "notes_on_the_results": {"doubts": ["SiH4* has a moment in r²SCAN+rVV10 that differs from rev-vdW-DF2's by over 2 μB, so that energy may include the slab's own magnetism.", "In rev-vdW-DF2 3 of 4 starts of SiH4* didn't stay as they were. The lowest of those became SiH3* + H*, 0.65 eV below the given state, which may be short-lived.", "On PET-MAD 24 of 32 starts of SiH4* broke up, so it may split as it lands. Its state is only the lowest that stayed whole.", "The layer alone has a moment in r²SCAN+rVV10 that differs from rev-vdW-DF2's by over 2 μB, so that energy may include the slab's own magnetism."]}, "run_times": ["a search for a fragment's layers with the learned potential PET-MAD (134 atoms): 1,951 s on 16 vCPUs (AMD EPYC).", "anneals by molecular dynamics, and relaxations with a learned potential, and not DFT (114 atoms): 98 s on one shared H100.", "relaxations with a learned potential, and not DFT, 2 runs (114 to 119 atoms): 1 to 15 s each on one shared H100.", "rev-vdW-DF2 relaxation of a slab in our DFT code, 9 runs (114 to 119 atoms): 121 to 507 s each on 16 vCPUs (AMD EPYC, Intel Xeon).", "rev-vdW-DF2 single point on a slab in our DFT code, with a search for lower electronic states, 3 runs (114 to 119 atoms): 68 to 547 s each on 16 vCPUs (AMD EPYC, Intel Xeon).", "a search for a fragment's poses with the learned potential PET-MAD (119 atoms): 612 s on 16 vCPUs (Intel Xeon).", "r²SCAN+rVV10 single point on a slab in our DFT code, with a search for lower electronic states, 2 runs (114 to 119 atoms): 173 to 279 s each on 16 vCPUs (AMD EPYC, Intel Xeon).", "optB88-vdW single point on a slab in our DFT code, with a search for lower electronic states, 2 runs (114 to 119 atoms): 48 to 67 s each on 16 vCPUs (AMD EPYC).", "RPBE single point on a slab in our DFT code, with a search for lower electronic states, 2 runs (114 to 119 atoms): 53 to 55 s each on 16 vCPUs (AMD EPYC).", "r²SCAN+rVV10 single point on a slab in our DFT code, with a search for lower electronic states, 2 runs (114 to 119 atoms): 503 to 875 s each on 32 vCPUs (AMD EPYC, Intel Xeon).", "rev-vdW-DF2 force constants of an adsorbate by finite differences in our DFT code (119 atoms): 884 s on 16 vCPUs (Intel Xeon)."]}